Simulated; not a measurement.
{"material": "amorphous SiO₂/largely crystalline HfO₂ with an oxide layer of W, at 3.6×10¹⁴ cations/cm²", "family": "thinner and thicker dipole layers between amorphous silica and largely crystalline hafnia", "design": {"dopant": "W", "codopant": null, "share": 50, "cations": 4}, "added_cations_1e14_per_cm2": {"W": 3.63}, "method": "Learned potentials made this structure. NEP89 quenched the two films, and PET-MAD relaxed them, and then, with every mass set to 25 u, melted the middle of the stack at 5000 K, held it at 3200 K for 4.5 ps, cooled it to 1400 K in 9 ps and then to 100 K, and relaxed it. r²SCAN at 500 eV (PAW, Γ point, dipole correction) then relaxed it for up to 12 steps, towards 0.12 eV/Å. Atoms tagged 0 stayed where the potentials put them, and those tagged 2 moved as one body. The undoped stacks' and crystalline oxides' values were calculated beforehand in the DFT code, with the same PAW files. A threshold shift is the vacuum step of a blank, which is the same stack with a layer of HfO₂, less this stack's. The blank's layer has as many cations as this one. What HSE06 adds to the blank is taken from a blank with eight. No cell was tested for whether bonds still join the silica to the hafnia.", "check_against_measurements": "At this dose the method failed its check. With La, Al and Y, mean shifts from the blank were 0.165 V off, where predicting no shift gives 0.166, though the three came out in the measured order. From the stack with no layer, which wasn't the check's zero, they were 0.05 V off. The measured values were interpolated or scaled from other doses, and the other elements and quantities are unchecked at this one. No measured shift was compared for W.", "limits": "There is no silicon channel, gate metal or fixed charge, and the layer was put at the interface by hand. The potentials have no explicit long-range electrostatics. PET-MAD's energies favour large dipoles more than r²SCAN's do, so it probably exaggerates differences between layers. The slab's free faces can set its gap. The melt's height is fixed by an assumed volume for each oxide, which the added thickness mostly repeats.", "note": "This is one small glass. Its step scatters from glass to glass by 0.6 to 1.2 V, depending on the layer, so only the mean of many is a prediction. A state's shares are as the DFT code divides it among the atoms, and another division would give other shares.", "zero_of_the_shifts": "The blank only adds HfO₂ to HfO₂, which should shift nothing, yet its vacuum step lies 0.21 ± 0.05 V from that of the stack with no layer, for an unknown cause. So the zero of these shifts is unsure by about that much, and those from the blank were mostly more negative than the measured ones. This layer's mean shift is negative from the blank and positive from the stack with no layer, so the calculation doesn't show which way it moves a threshold.", "threshold_shift_of_all_cells_V": {"mean": -0.189, "standard_error": 0.075, "cells": 126, "mean_from_the_stack_with_no_layer": 0.023}, "r2SCAN": {"vacuum_step_hafnia_less_silica_eV": -1.616, "slab_gap_eV": 3.046, "highest_filled_state_shares": {"O": 0.94, "Si": 0.0, "Hf": 0.05, "W": 0.01}, "lowest_empty_state_shares": {"O": 0.38, "Si": 0.0, "Hf": 0.07, "W": 0.55}, "threshold_shift_V": 0.427, "largest_force_left_eV_per_angstrom": 0.103, "dopants": {"W": {"effective_coordination_number": 4.7, "oxygen_bond_angstrom": 1.839, "share_of_its_oxygens_on_Si": 0.05, "share_of_its_oxygens_on_Hf": 0.9}}, "Si_O_Si_bridges": 45, "oxygens_on_one_Si": 6, "O_O_bonds": 0}, "structure_from_the_learned_potentials": {"cell_angstrom": [10.5, 10.5, 29.0], "elements": "O O Si O O O O O O O Si O O O Si Si O O Si Si O O Si Si O O Si O Si Si O Si Si Si Si Si O Si Si O Si O Si O O O O O Si O O O O O O Si O O O O O O O Si O O Si O O O O O O Hf Hf Hf O O O Hf O O O O O Hf O O O Hf Hf Hf O O O Hf O O O O O Hf O O O O O O O Hf O O O O Hf O Hf O O Hf Hf O O O Hf O O O O O Hf O Hf Hf Hf Hf O Hf O O O Hf O Hf W O O O W O O W O O O O O W O O", "tags": "1010001011010010111101101000001110001111111110101111000010000010000101112211222121112211111212222121121221212212111112122111222222211112111222211111111111111111", "positions_angstrom": [[8.247, 8.676, 10.16], [10.096, 2.97, 6.267], [0.817, 9.616, 11.396], [10.276, 7.886, 8.39], [8.275, 9.634, 7.747], [0.673, 5.413, 7.509], [8.513, 4.749, 10.588], [6.567, 9.819, 5.602], [1.142, 6.271, 9.97], [6.4, 1.749, 15.806], [7.968, 6.648, 6.616], [5.807, 6.276, 13.774], [10.433, 0.871, 7.811], [6.603, 4.826, 8.608], [6.08, 7.016, 12.366], [10.237, 1.318, 6.257], [5.991, 1.601, 12.647], [9.244, 1.94, 10.447], [9.303, 1.14, 11.872], [1.561, 4.995, 10.893], [8.426, 7.992, 5.76], [3.66, 2.296, 11.396], [7.015, 2.801, 12.427], [3.906, 7.888, 8.166], [6.27, 6.075, 11.038], [9.047, 0.356, 5.632], [1.273, 0.52, 8.642], [5.052, 3.951, 6.786], [8.095, 9.594, 6.134], [8.754, 8.41, 8.699], [6.488, 3.467, 11.04], [3.826, 8.921, 11.256], [3.168, 2.693, 9.924], [2.573, 0.771, 6.103], [4.541, 2.48, 7.237], [5.128, 10.182, 6.267], [2.257, 8.972, 11.761], [1.625, 4.937, 14.017], [8.54, 8.816, 11.728], [3.016, 5.422, 14.754], [6.925, 4.837, 10.233], [4.726, 7.87, 12.084], [4.405, 1.304, 12.425], [2.768, 4.263, 10.068], [9.855, 0.278, 19.95], [2.347, 10.496, 7.538], [4.386, 10.371, 11.672], [4.578, 6.407, 8.017], [9.548, 3.533, 10.241], [0.392, 3.884, 11.025], [7.466, 7.904, 12.512], [0.321, 0.545, 12.087], [7.896, 7.128, 8.185], [5.435, 1.147, 6.949], [3.135, 2.264, 6.441], [9.962, 4.317, 7.229], [8.306, 10.379, 12.055], [4.354, 2.448, 8.844], [2.32, 7.533, 7.927], [6.473, 6.124, 6.259], [8.878, 5.3, 6.506], [1.109, 0.936, 5.422], [3.976, 8.553, 9.67], [0.96, 6.769, 8.402], [9.624, 3.639, 8.676], [4.681, 8.892, 7.152], [5.628, 5.337, 7.41], [1.894, 1.813, 9.413], [3.78, 10.468, 5.343], [10.156, 8.548, 11.851], [1.149, 3.408, 14.282], [0.882, 9.937, 9.791], [5.768, 5.712, 21.646], [7.023, 2.21, 23.228], [0.461, 2.326, 15.841], [8.67, 4.11, 18.221], [8.491, 5.714, 21.833], [5.769, 2.21, 21.646], [5.731, 0.461, 23.603], [5.718, 5.883, 19.444], [5.729, 7.467, 23.602], [7.438, 2.575, 18.599], [4.71, 7.656, 20.0], [4.778, 7.714, 16.098], [0.476, 3.962, 23.594], [9.607, 7.462, 22.121], [7.05, 7.964, 19.261], [1.848, 7.284, 19.914], [4.702, 5.497, 17.69], [4.2, 2.001, 15.781], [1.316, 9.191, 19.65], [7.025, 9.209, 23.228], [7.472, 5.25, 19.269], [3.243, 2.213, 21.842], [5.771, 9.207, 21.644], [9.606, 3.962, 22.12], [0.477, 0.462, 23.595], [4.686, 0.375, 20.025], [8.493, 9.211, 21.834], [1.919, 0.649, 19.618], [0.113, 8.84, 18.016], [4.355, 7.465, 22.132], [1.897, 3.84, 19.53], [8.172, 7.46, 23.651], [2.918, 3.962, 23.654], [2.486, 2.894, 16.531], [5.73, 3.964, 23.603], [4.764, 4.007, 19.895], [8.17, 3.962, 23.646], [1.768, 9.211, 23.228], [9.817, 3.987, 19.972], [0.476, 7.462, 23.595], [9.743, 7.598, 20.051], [0.491, 5.821, 14.797], [0.66, 2.102, 19.546], [7.0, 3.859, 13.692], [3.263, 4.068, 18.073], [0.519, 5.706, 21.638], [3.709, 0.012, 15.976], [1.769, 5.71, 23.226], [7.024, 5.712, 23.227], [8.509, 10.045, 17.297], [1.926, 5.665, 17.651], [5.098, 3.81, 15.442], [9.606, 0.463, 22.122], [3.241, 9.215, 21.842], [2.917, 0.463, 23.657], [3.241, 5.714, 21.84], [0.516, 2.21, 21.64], [8.172, 0.461, 23.649], [4.357, 0.463, 22.133], [9.906, 5.831, 17.825], [0.618, 6.774, 16.462], [5.772, 2.126, 19.451], [8.746, 9.168, 19.204], [4.357, 3.964, 22.131], [2.131, 8.136, 16.018], [4.788, 5.798, 15.397], [10.388, 2.768, 17.751], [0.518, 9.207, 21.64], [8.489, 2.211, 21.834], [1.77, 2.212, 23.226], [2.915, 7.462, 23.655], [0.734, 5.744, 19.489], [7.161, 3.329, 15.449], [1.862, 5.355, 12.444], [3.772, 1.532, 13.881], [7.111, 10.456, 19.653], [10.006, 9.951, 16.31], [8.939, 3.071, 15.682], [7.211, 4.719, 16.592], [5.667, 9.284, 19.499], [9.793, 0.706, 15.021], [2.964, 9.017, 18.392], [0.977, 0.484, 16.774], [4.552, 2.362, 17.889], [5.328, 9.498, 17.789], [3.581, 8.92, 16.728], [10.032, 8.354, 15.506], [8.55, 2.298, 12.737]]}, "structure_after_r2SCAN": {"cell_angstrom": [10.5, 10.5, 29.0], "elements": "O O Si O O O O O O O Si O O O Si Si O O Si Si O O Si Si O O Si O Si Si O Si Si Si Si Si O Si Si O Si O Si O O O O O Si O O O O O O Si O O O O O O O Si O O Si O O O O O O Hf Hf Hf O O O Hf O O O O O Hf O O O Hf Hf Hf O O O Hf O O O O O Hf O O O O O O O Hf O O O O Hf O Hf O O Hf Hf O O O Hf O O O O O Hf O Hf Hf Hf Hf O Hf O O O Hf O Hf W O O O W O O W O O O O O W O O", "tags": "1010001011010010111101101000001110001111111110101111000010000010000101112211222121112211111212222121121221212212111112122111222222211112111222211111111111111111", "positions_angstrom": [[8.257, 8.697, 10.156], [10.096, 2.97, 6.267], [0.838, 9.608, 11.396], [10.276, 7.886, 8.39], [8.275, 9.634, 7.747], [0.673, 5.413, 7.509], [8.509, 4.724, 10.601], [6.567, 9.819, 5.602], [1.121, 6.298, 9.965], [6.212, 1.888, 15.704], [7.968, 6.648, 6.616], [5.803, 6.344, 13.758], [10.433, 0.871, 7.811], [6.603, 4.826, 8.608], [6.103, 7.036, 12.34], [10.237, 1.318, 6.257], [5.98, 1.552, 12.569], [9.308, 1.924, 10.44], [9.326, 1.136, 11.87], [1.569, 5.015, 10.848], [8.426, 7.992, 5.76], [3.661, 2.381, 11.365], [6.988, 2.758, 12.329], [3.906, 7.888, 8.166], [6.273, 6.045, 11.048], [9.047, 0.356, 5.632], [1.273, 0.52, 8.642], [5.052, 3.951, 6.786], [8.095, 9.594, 6.134], [8.754, 8.41, 8.699], [6.48, 3.409, 10.935], [3.827, 8.936, 11.23], [3.152, 2.719, 9.889], [2.573, 0.771, 6.103], [4.541, 2.48, 7.237], [5.128, 10.182, 6.267], [2.268, 8.943, 11.762], [1.601, 5.067, 13.93], [8.567, 8.812, 11.72], [2.92, 5.596, 14.751], [6.926, 4.819, 10.22], [4.788, 7.94, 12.048], [4.382, 1.335, 12.35], [2.745, 4.29, 9.984], [9.51, 0.703, 19.794], [2.347, 10.496, 7.538], [4.311, 10.426, 11.569], [4.578, 6.407, 8.017], [9.565, 3.527, 10.242], [0.401, 3.91, 11.026], [7.507, 7.884, 12.494], [0.343, 0.534, 12.101], [7.896, 7.128, 8.185], [5.435, 1.147, 6.949], [3.135, 2.264, 6.441], [9.962, 4.317, 7.229], [8.334, 10.374, 12.057], [4.354, 2.448, 8.844], [2.32, 7.533, 7.927], [6.473, 6.124, 6.259], [8.878, 5.3, 6.506], [1.109, 0.936, 5.422], [3.973, 8.548, 9.659], [0.96, 6.769, 8.402], [9.624, 3.639, 8.676], [4.681, 8.892, 7.152], [5.628, 5.337, 7.41], [1.884, 1.822, 9.404], [3.78, 10.468, 5.343], [10.177, 8.538, 11.839], [1.098, 3.542, 14.182], [0.902, 9.937, 9.795], [5.508, 6.033, 21.467], [6.763, 2.531, 23.048], [0.259, 2.543, 15.723], [8.44, 4.434, 18.0], [8.232, 6.035, 21.654], [5.509, 2.531, 21.466], [5.471, 0.782, 23.423], [5.452, 6.112, 19.294], [5.47, 7.788, 23.423], [7.236, 2.909, 18.399], [4.462, 7.93, 19.807], [4.525, 7.912, 15.913], [0.216, 4.283, 23.415], [9.348, 7.783, 21.941], [6.829, 8.391, 19.144], [1.602, 7.49, 19.735], [4.476, 5.699, 17.536], [4.024, 2.151, 15.676], [1.032, 9.366, 19.481], [6.765, 9.53, 23.048], [7.227, 5.629, 18.999], [2.984, 2.534, 21.662], [5.512, 9.528, 21.465], [9.346, 4.283, 21.94], [0.217, 0.782, 23.416], [4.377, 0.637, 19.836], [8.233, 9.532, 21.654], [1.613, 0.853, 19.469], [-0.169, 9.206, 17.842], [4.096, 7.786, 21.953], [1.679, 4.079, 19.398], [7.913, 7.781, 23.471], [2.658, 4.283, 23.475], [2.304, 3.04, 16.449], [5.47, 4.285, 23.423], [4.525, 4.283, 19.741], [7.911, 4.283, 23.467], [1.508, 9.532, 23.048], [9.55, 4.321, 19.779], [0.216, 7.783, 23.416], [9.526, 8.062, 19.868], [0.377, 5.944, 14.59], [0.405, 2.329, 19.381], [6.882, 3.877, 13.534], [3.042, 4.261, 17.932], [0.259, 6.027, 21.459], [3.412, 0.202, 15.849], [1.51, 6.031, 23.047], [6.765, 6.033, 23.048], [8.223, 10.342, 17.071], [1.705, 5.858, 17.477], [4.904, 3.927, 15.232], [9.346, 0.784, 21.942], [2.981, 9.536, 21.662], [2.657, 0.784, 23.478], [2.982, 6.035, 21.661], [0.256, 2.531, 21.46], [7.912, 0.782, 23.47], [4.097, 0.784, 21.954], [9.698, 6.112, 17.63], [0.419, 6.949, 16.213], [5.63, 2.33, 19.29], [8.474, 9.597, 19.014], [4.098, 4.285, 21.951], [1.864, 8.348, 15.806], [4.741, 5.952, 15.368], [10.213, 3.091, 17.602], [0.258, 9.528, 21.46], [8.229, 2.532, 21.654], [1.51, 2.532, 23.047], [2.656, 7.783, 23.476], [0.538, 5.921, 19.28], [6.928, 3.48, 15.318], [1.931, 5.421, 12.37], [3.739, 1.592, 13.792], [6.773, 10.879, 19.433], [9.742, 10.165, 16.123], [8.717, 3.329, 15.63], [6.89, 4.986, 16.35], [5.362, 9.573, 19.311], [9.583, 0.925, 14.834], [2.702, 9.205, 18.22], [0.704, 0.732, 16.615], [4.409, 2.597, 17.756], [5.076, 9.721, 17.586], [3.311, 9.096, 16.553], [9.768, 8.534, 15.362], [8.524, 2.309, 12.684]]}, "run_times": ["melt and quench of 2 cells with the learned potential PET-MAD, 64 runs (160 atoms): 2,167 to 4,503 s each on 4 vCPUs (AMD EPYC, Intel Xeon).", "r²SCAN relaxation, 128 runs (160 atoms): 120 to 863 s each on 16 vCPUs (AMD EPYC, Intel Xeon).", "HSE06 single point, 4 runs (160 atoms): 440 to 1,287 s each on 16 vCPUs (AMD EPYC, Intel Xeon)."]}